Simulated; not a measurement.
{"formula": "Bi2ZnF8", "space_group": "C2/m", "property": "Seebeck coefficient against doping and temperature", "of": {"carriers": "electrons"}, "method": {"name": "Boltzmann equation at a constant relaxation time, on r²SCAN's bands with spin–orbit coupling", "program": "The DFT code and BoltzTraP2 26.3.1", "known_error": "In our only tests with gaps over 1 eV in r²SCAN, on three oxides and TiCoSb, whose gaps reach 2.2 eV, it fell short of all 14 measured coefficients, typically by a third."}, "notes": ["BoltzTraP2 interpolated the bands from 285 k-points that symmetry leaves distinct, and misses further points near the edges by about 1 meV.", "Each mass is that of one parabolic band with as many electrons and the same conductivity or Seebeck coefficient.", "The values without an axis are for grains of all orientations side by side. In so low a symmetry the axes are the conductivity's principal ones, which are found anew at each doping and temperature.", "While one sign of carrier conducts, the coefficient depends on how the relaxation time changes with energy, and not on its length. The second set of values has scattering in proportion to the density of states, which in doped crystals missed measurements by more, nearly always falling short, and sometimes had the wrong sign.", "Doping only moves the Fermi level in the static crystal's bands, which is crude at 10²¹ per cm³. Phonon drag and polarons are left out, and whether the crystal can be so doped or so heated isn't calculated.", "The remaining notes are on the crystal's structure and ground state.", "Without spin–orbit coupling, the gap in r²SCAN of a compound of Pb, Bi or Po can be far wider than the real one, as it is in PbTe and Bi₂Te₃.", "With spin–orbit coupling a gap in r²SCAN is usually too narrow, so it needn't be nearer the real one than the gap without."], "caution": "Some of these results are doubtful; see the notes after them.", "structure": {"cell": {"a": 9.821, "b": 7.3, "c": 4.714, "beta": 109.96}, "sites": [["Bi", "4i", 0.3223, 0, 0.6485], ["Zn", "2a", 0, 0, 0], ["F", "4i", 0.1286, 0, 0.7573], ["F", "4i", 0.4107, 0, 0.1607], ["F", "8j", 0.1421, 0.1887, 0.2618]], "relaxed_in": "r²SCAN", "starting_structure": "a calculated one from the Alexandria database"}, "values": {"net_doping_per_cm3": [1e+18, 1e+19, 1e+20, 1e+21], "seebeck_coefficient_microvolt_per_K": {"300 K": [-665, -467, -270, -89], "600 K": [-736, -538, -340, -150], "900 K": [-779, -581, -383, -190]}, "seebeck_coefficient_with_scattering_by_density_of_states_microvolt_per_K": {"300 K": [-635, -436, -241, -62], "600 K": [-704, -506, -308, -120], "900 K": [-747, -549, -351, -159]}, "seebeck_coefficient_by_axis_microvolt_per_K": {"best conducting": {"300 K": [-674, -476, -278, -100], "600 K": [-750, -552, -354, -165], "900 K": [-793, -595, -397, -202]}, "second": {"300 K": [-644, -446, -269, -74], "600 K": [-716, -517, -318, -118], "900 K": [-746, -548, -349, -150]}, "third": {"300 K": [-667, -468, -250, -73], "600 K": [-713, -514, -317, -127], "900 K": [-763, -564, -367, -178]}}, "conductivity_over_relaxation_time_1e18_per_ohm_m_s": {"300 K": [0.012, 0.12, 1.2, 10], "600 K": [0.01, 0.1, 0.99, 8.9], "900 K": [0.0086, 0.086, 0.85, 7.9]}, "conductivity_over_relaxation_time_by_axis_1e18_per_ohm_m_s": {"best conducting": {"300 K": [0.019, 0.19, 1.9, 18], "600 K": [0.018, 0.18, 1.8, 17], "900 K": [0.017, 0.17, 1.6, 16]}, "second": {"300 K": [0.0081, 0.08, 0.8, 6.7], "600 K": [0.0063, 0.063, 0.62, 5.1], "900 K": [0.0048, 0.048, 0.47, 4.0]}, "third": {"300 K": [0.008, 0.08, 0.77, 5.7], "600 K": [0.0057, 0.057, 0.56, 4.5], "900 K": [0.0045, 0.045, 0.44, 3.8]}}, "fermi_level_above_the_conduction_band_bottom_eV": {"300 K": [-0.14, -0.08, -0.02, 0.08], "600 K": [-0.33, -0.22, -0.09, 0.05], "900 K": [-0.55, -0.37, -0.19, 0.02]}, "conductivity_mass_in_electron_masses": {"300 K": [2.4, 2.4, 2.4, 2.8], "600 K": [2.8, 2.8, 2.9, 3.2], "900 K": [3.3, 3.3, 3.3, 3.6]}, "seebeck_mass_in_electron_masses": {"300 K": [3.8, 3.8, 3.7, 3.2], "600 K": [3.3, 3.3, 3.2, 3.0], "900 K": [3.0, 3.0, 3.0, 2.9]}, "highest_power_factor_over_relaxation_time_1e10_W_per_m_K2_s": {"300 K": 11, "600 K": 20, "900 K": 28}, "doping_at_that_power_factor_per_cm3": {"300 K": 3e+20, "600 K": 8e+20, "900 K": 1e+21}, "seebeck_coefficient_at_that_power_factor_microvolt_per_K": {"300 K": -168, "600 K": -170, "900 K": -190}, "gap_of_these_bands_eV": 4.33}, "ground_state": {"method": "r²SCAN", "program": "dft", "energy_above_hull_meV_per_atom": 25, "magnetic_order": "none"}, "notes_on_the_results": {"notes": ["The bands have a gap of 4.33 eV, against a gap of 5.09 eV without spin–orbit coupling.", "Within 0.3 eV of their bottom, the conduction bands have minima at a point near k = (0.03, 0.25, −0.48) (2 valleys) and at the zone-boundary point k = (0, 0, 0.5) (one valley, 0.15 eV higher). Here k is in the reciprocal axes of the conventional cell. Valleys with a barrier of under 15 meV between them count as one.", "The highest power factor is sought among the dopings of 10¹⁷ to 10²¹ per cm³ that give the coefficient the carriers' own sign, and leave the Fermi level within 0.5 eV of the gap. At 900 K it is still rising at one of those limits."]}, "run_times": {"this_property": ["r²SCAN+SOC single point with band energies, 3 runs (11 atoms, 60 k-points): from 7 s (bands at 13 k-points) to 25 s (bands at 234 k-points) on 16 vCPUs (AMD EPYC), summing to 47 s.", "BoltzTraP2, band interpolation and Boltzmann transport (11 atoms, 6 bands, 285 irreducible k-points): 9 s on 4 vCPUs (AMD EPYC).", "BoltzTraP2, band interpolation and search for valleys (11 atoms, 6 bands, 285 irreducible k-points): 5 s on 4 vCPUs (AMD EPYC).", "Together these used 13 vCPU-minutes."]}}